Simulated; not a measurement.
{"formula": "Fe2As", "space_group": "P4/nmm", "property": "the thermal expansion, the Grüneisen parameter, and the volume and bulk modulus when warm", "method": {"name": "quasi-harmonic phonons, starting from the crystal as relaxed in r²SCAN", "program": "The DFT code; the learned potential PET-OMat", "settings": {"functional": "r2SCAN", "axes": false}, "run_in": "r²SCAN", "by_quantity": ["bulk modulus: r²SCAN, Reuss's bound at 300 K", "Grüneisen parameter: r²SCAN, quasi-harmonic to first order, at 300 K", "heat capacity: r²SCAN, quasi-harmonic to first order, at constant pressure, with the electrons' part, if any, at 300 K", "linear thermal expansion: r²SCAN, quasi-harmonic to first order, at 300 K; a mean over directions", "mean linear thermal expansion: r²SCAN, quasi-harmonic to first order; a mean over directions"], "in_general": "Phonons at a few wavevectors are calculated with the crystal pulled and pushed, after relaxing it in the chosen functional. Grüneisen's relation gives the expansion, at the volume of 0 K. Further anharmonicity and magnetic disorder are left out. For 50 simple crystals at 300 K, PBEsol and r²SCAN were typically 5–10% off measurement, and one time in ten a quarter off (Adachi, 2009; Corruccini and Gniewek, 1961; others). The DFT code gives the forces and stresses. Our own scripts take the compliance and the phonons by finite differences, and sum over the modes. Learned potentials, on structures that they relaxed, usually guide the choice of wavevectors and swelling.", "caveats": ["Learned potentials only chose its wavevectors and screened its stability.", "This first-order formula was chosen here over the full quasi-harmonic one because it matched measured expansions better, and this crystal may have been among those compared."]}, "values": {"mean_linear_thermal_expansion_at_300_K_by_r²SCAN_in_10⁻⁶/K": 10.5, "mean_linear_thermal_expansion_from_300_to_1000_K_by_r²SCAN_in_10⁻⁶/K": 10.9, "mean_Grüneisen_parameter_at_300_K_by_r²SCAN": 1.17, "thermal_pressure_coefficient_at_300_K_by_r²SCAN_in_MPa/K": 3.3, "Reuss_bulk_modulus_at_300_K_by_r²SCAN_in_GPa": "102.4 (and 106.1 at 0 K without vibrations)", "heat_capacity_at_constant_pressure_at_300_K_by_r²SCAN_in_J/(K·mol_of_atoms)": 24.1, "volume_at_300_K_with_vibrations_by_r²SCAN_in_Å³_per_atom": "14.14 (and 13.98 without them)", "mean_linear_thermal_expansion_at_300_K_in_the_full_quasi-harmonic_approximation_by_r²SCAN_in_10⁻⁶/K": 11.0, "share_of_the_positive_part_of_the_expansion_at_300_K_that_modes_with_a_negative_Grüneisen_parameter_cancel_by_r²SCAN_in_%": 2}, "structure": {"origin_choice": 2, "cell": {"a": 3.83, "c": 5.72}, "sites": [["Fe", "2a", 0.75, 0.25, 0], ["Fe", "2c", 0.25, 0.25, 0.2793], ["As", "2c", 0.25, 0.25, 0.7186]], "relaxed_in": "r²SCAN", "starting_structure": "a measured one from the Crystallography Open Database"}, "notes_on_the_results": {"notes": ["Thermal expansion, quasi-harmonic to first order, in the DFT code with r²SCAN. The phonons are frozen waves at 4 special wavevectors, in supercells of up to 48 atoms, with the crystal pulled and pushed by up to 0.8%. As a check, a set that samples the zone more coarsely (3 special wavevectors, in supercells of up to 36 atoms) gives a mean coefficient of 10.1 × 10⁻⁶/K and a mean Grüneisen parameter of 1.13. Both sets were chosen by the learned potential PET-OMat, which gives 15.5 × 10⁻⁶/K for the mean coefficient, on a structure that the potential relaxed and DFT didn't.", "At 300 K the mean linear coefficient is 10.5 × 10⁻⁶/K. The mean coefficient is 6.6 at 100 K, 9.7 at 200 K, 10.8 at 400 K, 10.9 at 500 K, 11.0 at 700 K, 10.9 at 1000 K and 10.8 at 1300 K, and averages 10.9 from 300 to 1000 K. The modes and the stiffness are kept as at 0 K, so a real crystal's coefficient usually rises further when hot.", "At 300 K the coefficient is the mean Grüneisen parameter, 1.17, times the heat capacity, 2.81 J/(K cm³), over three times the bulk modulus, 104.6 GPa by Reuss's bound, all at the volume that zero-point motion gives at 0 K. The first two multiply to the thermal pressure coefficient, by which the pressure rises at fixed volume: 3.30 MPa/K. The full quasi-harmonic approximation, which lets the crystal soften as it swells and here, as a simplification, takes each frequency as a straight line in the strain, gives 11.0 × 10⁻⁶/K, which is no surer.", "The lowest third of the modes, at 101 cm⁻¹ on average and with 66% of their kinetic energy on Fe, have a Grüneisen parameter of 0.79, and add 2.4 × 10⁻⁶/K to the mean coefficient. For the middle third (163 cm⁻¹, 57% on Fe) those are 1.44 and 4.3, and for the highest (245 cm⁻¹, 76% on Fe) 1.40 and 3.9. In the coarser set of wavevectors the parameters differ from these by up to 0.10, and the frequencies by up to 1%. The electrons add −0.1 × 10⁻⁶/K to the mean coefficient. Modes with a negative Grüneisen parameter cancel 2% of what the rest adds. In the coarser set that share is 5%.", "Zero-point motion changes the static crystal's volume by +0.45%, and warming to 300 K by a further +0.64%, which makes 14.14 Å³ per atom. That takes the bulk modulus from the static crystal's 106.1 GPa to 102.4. The heat capacity at 300 K is 23.8 J/(K·mol of atoms) at constant volume, and 24.1 at constant pressure. Of each, 0.3 is the electrons'.", "The calculated modes' frequencies follow, in cm⁻¹ at the volume of 0 K, with each one's Grüneisen parameter under an even pressure in brackets. At q = (1/4, 0, 0), which stands for 25.0% of the zone: 42 (−1.45), 49 (1.79), 89 (1.39), 114 (0.66), 129 (0.62), 135 (2.31), 136 (0.39), 148 (2.01), 154 (1.21), 160 (0.64), 177 (1.35), 200 (2.15), 212 (0.99), 220 (1.30), 248 (1.65), 258 (1.30), 264 (1.34), 270 (1.02). At q = (1/4, 0, 1/2), which stands for 25.0% of the zone: 53 (−0.16), 69 (0.21), 100 (1.77), 111 (0.95), 124 (0.08), 130 (2.16), 137 (0.84), 148 (1.73), 151 (1.65), 153 (1.60), 165 (1.93), 207 (1.58), 212 (0.93), 221 (0.95), 231 (1.67), 257 (1.24), 262 (1.19), 287 (1.26). At q = (1/2, 1/4, 0), which stands for 25.0% of the zone: 2 × 95 (1.64), 2 × 102 (0.66), 2 × 130 (0.10), 2 × 155 (1.09), 2 × 157 (1.63), 2 × 175 (1.85), 2 × 211 (1.44), 2 × 241 (1.60), 2 × 286 (1.40). At q = (1/2, 1/4, 1/2), which stands for 25.0% of the zone: 2 × 88 (1.32), 2 × 107 (0.05), 2 × 122 (1.41), 2 × 131 (0.69), 2 × 159 (1.52), 2 × 203 (1.20), 2 × 207 (1.99), 2 × 249 (1.72), 2 × 278 (1.17). Here q is in the reciprocal axes of the conventional cell.", "In DFT the crystal is stable at the wavevectors that were calculated, near the volume that zero-point motion gives it, and hasn't been tested elsewhere. The electrons are smeared by 0.25 eV, which can hide an instability that comes from states near the Fermi level. The crystal is stable throughout the zone in the learned potential PET-OMat, on a structure that the potential relaxed and DFT didn't. Left out are defects, melting and other changes of phase, and any anharmonicity beyond the modes' shift with strain. The spins keep their order at 0 K, so what its loss does to the volume, which makes Invar and other magnets shrink, is left out too."]}, "run_times": {"this_calculation": ["The learned potential PET-OMat, relaxation, and quasi-harmonic phonons in supercells (6-atom unit cell): 65 s on 4 vCPUs (AMD EPYC).", "r²SCAN single point, 54 runs (spin-polarised): from 7 s (12 atoms, 486 k-points) to 7.9 min (48 atoms, 48 k-points) on 16 vCPUs, summing to 86 min.", "Together these used 23 vCPU-hours."]}}